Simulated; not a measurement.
{"step": "Ni(iPr-amd)2* → Ni(CH3CH(CH3)NC(CH3)NC(CH3)CH3)(iPr-amd)* + H*", "covered_by": "Ni*, 36 in the cell, or 21.9 a nm²", "abbreviations": {"iPr-amd": "N,N'-diisopropylacetamidinate, C8H17N2"}, "face": "NiAl(110)", "about": "Part of a network of reactions for the thermal atomic layer deposition of NiAl on itself. The slab was cut from the crystal at rev-vdW-DF2's lattice (a = 2.881 Å), and is 6.2 Å thick, with its lowest 50% of atoms held and Al and Ni outermost. In rev-vdW-DF2 it had the lowest surface energy of 8 endings of 5 low-index faces that aren't polar, each in its smallest cell, at chemical potentials midway between those of the film's equilibria with its two neighbouring solids. In rev-vdW-DF2's tests of this slab with Cl, CO and an adatom, a finer k-mesh than the energies' moved an energy of adsorption by up to 0.02 eV (1.2%), a wider cell (where the site was the same) by 0.01 eV (1.1%), and more held layers by 0.04 eV (2.9%), where the percentages are of those energies' mean size.", "method": "Plane-wave PAW DFT in our DFT code. rev-vdW-DF2 made the structures and vibrations, from starts that learned potentials proposed, and r²SCAN+rVV10, optB88-vdW and RPBE are single points on those structures. optB88-vdW is close kin to rev-vdW-DF2, so their agreement shows little. RPBE has no dispersion, so it binds large fragments too weakly, to the slab and to each other. A star marks what is adsorbed. Energies are electronic, with no zero-point energy unless they say so. PET-MAD ran with D3 dispersion. The slab is Al56Ni56, with its lowest 56 atoms held, in a cell of 1.64 nm² by 27.5 Å, with a dipole correction. Its k-mesh is 2×2 shifted for structures and 3×3 for energies, which are extrapolated from a Gaussian smearing of 0.2 eV. Each energy had a search for lower electronic states. rev-vdW-DF2's also tested for a magnet, and the other methods have spin only where it found one. In a bond or a structure the slab's atoms are marked (s) and the layer's (l), and z is from the slab's highest atom under the layer alone. Atoms count as bonded within 1.22 times the sum of their covalent radii plus 0.1 Å, and hollows of different stacking aren't told apart. Wavenumbers are with the slab held still, so by the reduced mass the stretch of a bond to one of its atoms is too low, by up to about half where that atom is much the lighter. The layer is held still too, so the stretch of a heavy atom's bond to one of its light atoms can be several times too low. The layer serves as the surface. Its atoms stay near their places in the lowest arrangement found in which all touch the slab, and none of the slab's moves by over about 1.8 Å. Each energy is taken against that layer alone. Whatever the equation names is added to the whole layer. Whether such a layer would form, or last at a process's temperature, isn't tested here. Each reactant and product is at its lowest found, in a cell of its own with the whole layer. But Ni(iPr-amd)2* was sought by landing the free molecule, so a lower form may lie behind a barrier. A path may pass through such a form, and the values still count from the given one.", "the_layer_alone_in_rev-vdW-DF2": {"copies_by_their_bonds": {"Ni to 2 Al and 1 Ni": 16, "Ni to 2 Al and 2 Ni": 6, "Ni to 1 Al": 6, "Ni to 1 Al and 2 Ni": 4, "Ni to 1 Ni": 4}, "contacts_of_bonding_length_between_copies": {"Ni–Ni": 108}}, "search": "The learned potential PET-MAD began 18 scans and 40 guesses with the bonds half made, and refined the lowest. Another search began from a low pose of Ni(iPr-amd)2* that DFT had relaxed. DFT tried only the lowest few paths, and a lower one may exist. Moves between sites are taken to be faster than the step.", "known_errors": ["Against 15 barriers of small molecules on Ru, Rh, Ir and NiAl, derived from measurements (three are those of functionals that match molecular beams, one of them RPBE), the mean absolute error was 0.41 eV (46% of the mean size) in rev-vdW-DF2, 0.50 (55%) in r²SCAN+rVV10, 0.35 (39%) in optB88-vdW and 0.16 (18%) in RPBE. On average rev-vdW-DF2 put the 7 from the gas 0.56 eV (77%) too low, the 5 splittings on the surface 0.29 eV (31%) too low and the 3 recombinations 0.28 eV (22%) too high. In rev-vdW-DF2, 29 differences between them of over 0.2 eV (0.87 on average) were 58% off, and 86% had the right sign. So rev-vdW-DF2 missed our pass mark (0.2 eV and 25%, with differences under 50% off and 85% right in sign). RPBE met it. Trends between faces are barely tested. No measured case had a halogen, a precursor or a large ligand, or was on Mo or a silicide.", "In all 26 whole reactions that were checked against tabulated enthalpies (of metal halides, carbonyls and RuO₄), all four methods put the way from the gaseous precursor to the film too far uphill, by a mean 1.6 to 1.9 eV a molecule (47% to 57% of the mean size). Their spread doesn't show this error, and how it's shared among the steps is unknown.", "That check is of clean faces. Among spectators only two values were checked, water's binding among O on Ru and CO's barrier to burning among O on Rh (with 0.44 of a layer, against the measured 0.5), and the mean absolute error was 0.18 eV (20% of the mean size) in rev-vdW-DF2, 0.33 (37%) in r²SCAN+rVV10, 0.18 (21%) in optB88-vdW and 0.27 (30%) in RPBE. These are too few for a pass.", "A lower arrangement may exist. A fragment that is no step's reactant has seldom had such a start.", "Of 161 random states and tops on covered faces, a search twice as long from another seed found one lower by over 0.1 eV for 29 (18%), by 1.12 eV at most, and only a higher one for 25. It found one for 1 of the 2 that had none.", "In 14 random cases with no spin in the narrower cells, VASP's r²SCAN+rVV10 gave the saddles' heights over their two ends within 0.008 eV of this program's on average (1.0% of their mean size), and 0.04 eV at worst."], "outcome": "The top is a saddle that was converged on DFT's forces, with a negative curvature along its mode. DFT relaxations from its two sides gave the structures before and after it. Those could stop at 0.05 eV/Å, so either may be a shelf and no true minimum.", "top_above_the_reactants_eV": {"covered": {"rev-vdW-DF2": 1.15, "r²SCAN+rVV10": 1.28, "optB88-vdW": 1.22, "RPBE": 1.27, "range": "0.13 eV, 11% of their mean size (0.13 eV without RPBE)"}, "clean": {"rev-vdW-DF2": 1.16, "r²SCAN+rVV10": 1.13, "optB88-vdW": 1.22, "RPBE": 1.23}}, "top_above_the_free_molecule_eV": {"covered": {"rev-vdW-DF2": -3.42, "r²SCAN+rVV10": -3.78, "optB88-vdW": -3.59, "RPBE": 0.13, "range": "3.91 eV, 143% of their mean size (0.36 eV without RPBE)", "signs": "differ, but only by RPBE's"}, "clean": {"rev-vdW-DF2": -0.91, "r²SCAN+rVV10": -1.1, "optB88-vdW": -1.14, "RPBE": 2.22}}, "rise_of_the_top_from_the_clean_face_eV": {"rev-vdW-DF2": -2.52, "r²SCAN+rVV10": -2.68, "optB88-vdW": -2.45, "RPBE": -2.09, "range": "0.59 eV, 24% of their mean size (0.23 eV without RPBE)", "signs": "agree"}, "rates": {"about": "By transition-state theory, at kT/h over the highest in free energy of the top and the two sides, with no tunnelling, diffusion or count of equivalent paths. Where two fragments meet, a constant is per site, and is to be multiplied by both coverages. The adsorbate's atoms vibrate harmonically on a rigid slab, with imaginary modes and those under 50 cm⁻¹ raised to that, which understates the entropy of what is loosely bound. They leave out the layer's own vibrations and the entropy of its arrangements. The products apart have no energy here, so no rise to them is counted.", "°C": [200, 300, 400], "forward": {"rev-vdW-DF2_zero_point_change_to_the_top_eV": -0.18, "rev-vdW-DF2_prefactor_over_the_top_at_300_°C_per_s": "3.5e+12", "log10_rate_constant_per_s": {"rev-vdW-DF2": [2.1, 4.0, 5.3], "r²SCAN+rVV10": [0.7, 2.8, 4.3], "optB88-vdW": [1.3, 3.3, 4.8], "RPBE": [0.8, 2.9, 4.4], "range": [1.4, 1.2, 1.0], "range_without_RPBE": [1.4, 1.2, 1.0]}}, "from_the_gas": {"about": "Of an ideal gas that is trapped at every collision, and then either leaves or takes this step, on 15 sites a nm².", "collisions_per_site_and_s_at_10_Pa": [4400.0, 4000.0, 3700.0], "log10_chance_per_collision": {"rev-vdW-DF2": [0.0, 0.0, 0.0], "r²SCAN+rVV10": [0.0, 0.0, 0.0], "optB88-vdW": [0.0, 0.0, 0.0], "RPBE": [-8.7, -8.6, -8.6], "range": [8.7, 8.6, 8.6], "range_without_RPBE": [0.0, 0.0, 0.0]}}}, "in_rev-vdW-DF2": {"apart": {"Ni(iPr-amd)2*": "Ni to 4 Ni; N to 1 Ni (×4)"}, "along_the_path": {"before": {"eV_against_the_top_on_the_structures_mesh": -1.17, "parting_C8–H9_Å": 1.11, "bonded": "Ni to 4 Ni; N to 1 Ni (×4)"}, "top": {"eV_against_the_top_on_the_structures_mesh": 0.0, "parting_C8–H9_Å": 1.64, "bonded": "Ni to 4 Ni; N to 1 Ni (×4)"}, "after": {"eV_against_the_top_on_the_structures_mesh": -0.73, "parting_C8–H9_Å": 3.2, "bonded": "Ni to 4 Ni; N to 1 Ni (×4); H to 3 Ni"}}, "at_the_top": {"bonds_to_the_slab_Å": {"Ni1–Ni(l)": [2.28, 2.47, 2.48, 2.63], "N7–Ni(l)": [1.93], "N18–Ni(l)": [1.93], "N34–Ni(l)": [1.97], "N45–Ni(l)": [1.92]}, "own_bonds_Å": {"C2–C6": 1.51, "Ni1–N7": 1.99, "C6–N7": 1.38, "Ni1–C8": 2.03, "N7–C8": 1.45, "Ni1–H9": 1.51, "C8–C10": 1.52, "C8–C14": 1.51, "C6–N18": 1.33, "N18–C19": 1.49, "C19–C21": 1.53, "C19–C25": 1.53, "C29–C33": 1.51, "Ni1–N34": 2.07, "C33–N34": 1.39, "N34–C35": 1.5, "C35–C37": 1.52, "C35–C41": 1.54, "C33–N45": 1.33, "N45–C46": 1.48, "C46–C48": 1.54, "C46–C52": 1.53}, "bader_charge_e": -0.44, "bader_charges_e": {"Ni1": 0.41, "C2": 0.03, "C6": 0.97, "N7": -1.09, "C8": 0.26, "C10": 0.03, "C14": 0.02, "N18": -1.06, "C19": 0.34, "C21": 0.01, "C25": 0.0, "C29": 0.01, "C33": 0.91, "N34": -1.01, "C35": 0.32, "C37": 0.0, "C41": 0.02, "N45": -1.08, "C46": 0.33, "C48": 0.02, "C52": 0.01}, "work_function_eV": {"the_layer_alone": 5.33, "with_it": 3.62}, "moment_of_the_cell_μB": {"the_layer_alone": 5.74, "with_it": 2.9}, "wavenumbers_cm-1": "920i 48 49 61 69 74 76 84 102 106 115 123 128 141 143 155 159 170 173 179 196 201 204 208 214 220 225 230 241 242 256 262 280 287 299 310 325 330 334 344 368 384 409 419 436 454 474 476 493 496 511 524 559 569 640 654 666 764 795 809 812 860 870 889 897 899 910 912 922 926 927 941 973 982 992 1000 1005 1013 1022 1062 1080 1090 1097 1103 1110 1113 1136 1147 1152 1169 1194 1231 1260 1280 1283 1285 1292 1313 1332 1335 1337 1339 1340 1347 1353 1356 1358 1359 1363 1395 1399 1400 1403 1405 1407 1408 1410 1411 1416 1423 1425 1427 1431 1433 1440 1445 1450 1452 1457 1460 1465 1848 2795 2870 2870 2876 2876 2877 2910 2918 2927 2930 2934 2942 2947 2951 2957 2964 2964 2977 2984 2995 2996 3000 3004 3004 3008 3009 3024 3026 3027 3042 3056 3064 3066", "structure_Å": "Ni1 0.00 0.00 3.82; C2 -1.17 -2.95 6.54; H3 -1.72 -3.89 6.67; H4 -1.46 -2.27 7.37; H5 -0.10 -3.17 6.65; C6 -1.44 -2.35 5.18; N7 -0.36 -1.84 4.50; C8 0.85 -1.33 5.10; H9 1.47 -0.14 4.15; C10 0.80 -0.69 6.48; H11 1.06 -1.42 7.27; H12 1.53 0.12 6.52; H13 -0.19 -0.27 6.70; C14 2.08 -2.19 4.92; H15 3.00 -1.63 5.18; H16 2.18 -2.55 3.88; H17 2.02 -3.08 5.57; N18 -2.63 -2.41 4.60; C19 -3.76 -2.90 5.44; H20 -3.50 -2.72 6.50; C21 -5.02 -2.09 5.17; H22 -4.85 -1.01 5.30; H23 -5.82 -2.41 5.86; H24 -5.39 -2.25 4.14; C25 -4.00 -4.40 5.25; H26 -4.36 -4.59 4.22; H27 -3.09 -4.99 5.39; H28 -4.77 -4.75 5.95; C29 0.07 4.21 5.16; H30 0.90 4.89 4.97; H31 -0.27 4.32 6.20; H32 -0.76 4.53 4.50; C33 0.44 2.80 4.75; N34 -0.57 1.88 4.49; C35 -1.83 2.14 5.26; H36 -2.17 3.16 5.01; C37 -2.94 1.18 4.88; H38 -2.62 0.13 4.97; H39 -3.80 1.34 5.55; H40 -3.29 1.33 3.85; C41 -1.60 2.04 6.78; H42 -0.62 2.42 7.10; H43 -2.38 2.62 7.30; H44 -1.69 1.00 7.12; N45 1.70 2.47 4.50; C46 2.84 3.19 5.12; H47 3.04 4.12 4.54; C48 2.62 3.52 6.61; H49 3.57 3.85 7.04; H50 2.30 2.61 7.15; H51 1.89 4.31 6.79; C52 4.07 2.29 5.04; H53 4.27 1.97 4.00; H54 3.93 1.38 5.65; H55 4.96 2.83 5.39; Ni(l) 0.62 0.04 1.43; Ni(l) 1.88 1.54 2.82; Ni(l) -0.39 -2.11 2.58; Ni(l) -0.75 1.72 2.53; Ni(l) -2.92 -2.13 2.71"}}, "notes": ["Ni(iPr-amd)2* is bound differently on the clean face (Ni to 2 Al and 2 Ni; N to 1 Al (×2)), so the two faces' values are of unlike states.", "The two faces' tops are bound in unlike ways, so their difference includes a change of path."], "doubts": ["Some of these results are doubtful; see the notes after them."], "notes_on_the_results": {"doubts": ["Ni(iPr-amd)2* has a moment in r²SCAN+rVV10 and RPBE that differs from rev-vdW-DF2's by over 2 μB, so that energy may include the slab's own magnetism.", "The top has a moment in r²SCAN+rVV10 and RPBE that differs from rev-vdW-DF2's by over 2 μB, so that energy may include the slab's own magnetism.", "The top had the program's warning on its electronic state: unconfirmed state.", "The layer alone has a moment in r²SCAN+rVV10 and RPBE that differs from rev-vdW-DF2's by over 2 μB, so that energy may include the slab's own magnetism.", "The layer alone had the program's warning on its electronic state: unconfirmed state."]}, "run_times": ["a search for a fragment's layers with the learned potential PET-MAD (151 atoms): 4,336 s on 16 vCPUs (AMD EPYC).", "anneals by molecular dynamics, and relaxations with a learned potential, and not DFT (148 atoms): 65 s on one shared H100.", "relaxations with a learned potential, and not DFT (148 atoms): 2 s on one shared H100.", "rev-vdW-DF2 relaxation of a slab in our DFT code, 5 runs (148 atoms): 333 to 999 s each on 16 vCPUs (AMD EPYC, Intel Xeon).", "rev-vdW-DF2 single point on a slab in our DFT code, with a search for lower electronic states, 3 runs (148 to 203 atoms): 835 to 2,279 s each on 32 vCPUs (AMD EPYC, Intel Xeon).", "a search for a fragment's poses with the learned potential PET-MAD (203 atoms): 6,289 s on 16 vCPUs (Intel Xeon).", "a search for a step's saddles with the learned potential PET-MAD, 2 runs (203 atoms): 1,767 to 2,078 s each on 16 vCPUs (AMD EPYC).", "rev-vdW-DF2 search for a saddle and its ends in our DFT code, with the learned potential PET-MAD choosing the steps, 2 runs (203 atoms): 3,035 to 7,132 s each on 16 vCPUs (AMD EPYC, Intel Xeon).", "r²SCAN+rVV10 single point on a slab in our DFT code, with a search for lower electronic states, 2 runs (148 to 203 atoms): 904 to 2,001 s each on 32 vCPUs (AMD EPYC, Intel Xeon).", "optB88-vdW single point on a slab in our DFT code, with a search for lower electronic states, 2 runs (148 to 203 atoms): 424 to 756 s each on 32 vCPUs (AMD EPYC).", "RPBE single point on a slab in our DFT code, with a search for lower electronic states, 2 runs (148 to 203 atoms): 312 to 415 s each on 32 vCPUs (AMD EPYC).", "rev-vdW-DF2 single point on a slab in our DFT code, with a search for lower electronic states (148 atoms): 471 s on 16 vCPUs (AMD EPYC).", "rev-vdW-DF2 force constants of an adsorbate by finite differences in our DFT code, 10 runs (203 atoms): 2,146 to 4,388 s each on 16 vCPUs (AMD EPYC, Intel Xeon)."]}